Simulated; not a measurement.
{"formula": "BaRhCuZn", "space_group": "R3m", "property": "plasma frequency and Fermi velocity", "method": {"name": "r²SCAN", "program": "The DFT code and BoltzTraP2 26.3.1", "known_error": "In our tests on 28 metals, its plasma frequencies missed the measured ones by 13% in the median and were mostly too high, most of all in the magnets Fe and FeSn, at 1.7 and 2.6 times the measured."}, "notes": ["BoltzTraP2 interpolated the bands from 638 irreducible k-points. The sums over the Fermi surface are at 300 K, without spin–orbit coupling. The plasma frequency is Drude's, unscreened. All electrons are taken to have one mean free path λ, which isn't calculated. Correlations that make electrons heavier are left out."], "structure": {"cell": {"a": 4.357, "c": 16.468}, "sites": [["Ba", "3a", 0, 0, 0], ["Rh", "3a", 0, 0, 0.1861], ["Cu", "3a", 0, 0, 0.8163], ["Zn", "3a", 0, 0, 0.5056]], "relaxed_in": "r²SCAN", "starting_structure": "a calculated one from the Alexandria database"}, "values": {"plasma_frequency_eV": 4.41, "rms_fermi_velocity_1e5_m_per_s": 5.83, "resistivity_times_mean_free_path_1e-16_ohm_m2": 15.4, "lowest_plasma_frequency_eV": 2.83, "highest_plasma_frequency_eV": 5.02, "resistivity_times_mean_free_path_along_best_axis_1e-16_ohm_m2": 12.1, "resistivity_times_mean_free_path_along_worst_axis_1e-16_ohm_m2": 33.9}, "ground_state": {"method": "r²SCAN", "program": "dft", "energy_above_hull_meV_per_atom": 13, "magnetic_order": "none"}, "notes_on_the_results": {"notes": ["The plasma frequency is 5.02 eV in the ab plane and 2.83 along c, with a root mean square of 4.41. On their own k-mesh, these sums have 0.49 states per eV and atom at the Fermi level.", "The resistivity times λ is 12.1 × 10⁻¹⁶ Ω m² in the ab plane and 33.9 along c, with a harmonic mean of 15.4."]}, "run_times": {"this_property": ["r²SCAN single point with band energies, 4 runs (4 atoms, 675 k-points): from 15 s (bands at 101 k-points) to 29 s (bands at 320 k-points) on 4 vCPUs (AMD EPYC), summing to 94 s.", "r²SCAN single point with band energies (4 atoms, 675 k-points, bands at 638 k-points): 12 s on 16 vCPUs (AMD EPYC).", "BoltzTraP2, band interpolation and Boltzmann transport, 3 runs (4 atoms, 2 bands): from 4 s (638 irreducible k-points) to 5 s (264 irreducible k-points) on 4 vCPUs (AMD EPYC), summing to 14 s.", "Together these used 10 vCPU-minutes."]}}